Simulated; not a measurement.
{"series": "GaN with 8 Ca on cation sites and 8 X on cation sites, in a cell of 48 formula units, as a film at +2% strain", "what_changes": "the element X", "about": "These values are gathered from the members' own records, and the series may have further members that aren't given here. A pair of members is compared in the methods that have both. The methods disagree on it if two put it in opposite orders, each by more than any stated margin, and it's otherwise too close to tell if one is within that margin. Signs are counted likewise. A percentage is null where the mean size is within the margin. Agreement between methods doesn't show that they're right.", "quantities": [{"quantity": "the wurtzite phase's gap, in eV", "methods_and_checks": ["DFT, from structures that the learned potential PET-MAD proposed. Each semilocal functional has its own relaxations, and any other method is a single point on those of r²SCAN+rVV10. A film is a bulk cell, strained from its own composition's stress-free wurtzite phase. The gap counts a defect's level. The nearest checks against measurements follow. The HSE06 gap, against AlScN, AlBN, AlYN and ZnMgO films: 12% off on 13 values (mark 10%); the changes are 39% off; 7 of 8 go the right way. This missed our marks."], "agreement": {"margin": 0.03, "all methods": {"on_each_pair's_order": {"agree": 4, "disagree": 0, "too_close_to_tell": 2}}, "r²SCAN against r²SCAN+rVV10": {"on_each_pair's_order": {"agree": 5, "disagree": 0, "too_close_to_tell": 1}, "mean_difference": 0.0, "mean_absolute_difference_as_percent_of_the_mean_size": 0.3}, "PBEsol against r²SCAN+rVV10": {"on_each_pair's_order": {"agree": 5, "disagree": 0, "too_close_to_tell": 1}, "mean_difference": -0.355, "mean_absolute_difference_as_percent_of_the_mean_size": 21.5}, "LDA against r²SCAN+rVV10": {"on_each_pair's_order": {"agree": 5, "disagree": 0, "too_close_to_tell": 1}, "mean_difference": -0.24, "mean_absolute_difference_as_percent_of_the_mean_size": 14.5}, "HSE06 against r²SCAN+rVV10": {"on_each_pair's_order": {"agree": 6, "disagree": 0}, "mean_difference": 0.83, "mean_absolute_difference_as_percent_of_the_mean_size": 50.3}}}, {"quantity": "the barrier to uniform reversal by the layered hexagonal structure, in meV per formula unit"}, {"quantity": "the barrier on the lowest free path found, in meV per formula unit"}, {"quantity": "the polarisation that reverses by the layered hexagonal structure, in μC/cm²", "methods_and_checks": ["DFT, from structures that the learned potential PET-MAD proposed. Each semilocal functional has its own relaxations, and any other method is a single point on those of r²SCAN+rVV10. A film is a bulk cell, strained from its own composition's stress-free wurtzite phase. The nearest checks against measurements follow, for r²SCAN+rVV10. The polarisation, against the remanent one of AlScN, AlBN, AlYN, AlGdN, GaScN and ZnMgO films: 7% off on 15 values (mark 10%); the changes are 37% off; 6 of 6 go the right way. This met our marks."], "agreement": {"margin": 0.3, "all methods": {"on_each_pair's_order": {"agree": 6, "disagree": 0}}, "r²SCAN against r²SCAN+rVV10": {"on_each_pair's_order": {"agree": 6, "disagree": 0}, "mean_difference": 0.1, "mean_absolute_difference_as_percent_of_the_mean_size": 0.3}, "PBEsol against r²SCAN+rVV10": {"on_each_pair's_order": {"agree": 6, "disagree": 0}, "mean_difference": -0.075, "mean_absolute_difference_as_percent_of_the_mean_size": 0.2}, "LDA against r²SCAN+rVV10": {"on_each_pair's_order": {"agree": 6, "disagree": 0}, "mean_difference": 1.38, "mean_absolute_difference_as_percent_of_the_mean_size": 1.3}}}]}